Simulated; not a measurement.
{"step": "CHCHO* → C2H2* + O*", "face": "Ru(10-11)", "about": "Part of a network of reactions for the thermal atomic layer deposition of Ru on itself. The slab was cut from the crystal at rev-vdW-DF2's lattice (a = 2.711, c = 4.276 Å), and is 6.5 Å thick, with its lowest 50% of atoms held. In rev-vdW-DF2 its surface energy is 10% above that of the lowest face that was tried, (0001). In rev-vdW-DF2's tests of this slab with Cl, CO and an adatom, a finer k-mesh than the energies' moved an energy of adsorption by up to 0.02 eV (1.0%), a wider cell (where the site was the same) by 0.008 eV (0.4%), and more held layers by 0.09 eV (4.8%), where the percentages are of those energies' mean size.", "method": "Plane-wave PAW DFT in our DFT code. rev-vdW-DF2 made the structures and vibrations, from starts that learned potentials proposed, and r²SCAN+rVV10, optB88-vdW and RPBE are single points on those structures. optB88-vdW is close kin to rev-vdW-DF2, so their agreement shows little, and RPBE has no dispersion, so it binds large fragments too weakly. A star marks what is adsorbed. Each fragment is alone in its cell on a clean face, where a film that grows is crowded and rough. Energies are electronic, with no zero-point energy unless they say so. The slab is Ru56, with its lowest 28 atoms held, in a cell of 0.93 nm² by 22.5 Å, with a dipole correction. Its k-mesh is 2×2 shifted for structures and 3×3 for energies, which are extrapolated from a Gaussian smearing of 0.2 eV. Each energy had a search for lower electronic states. rev-vdW-DF2's also tested for a magnet, and the other methods have spin only where it found one. Wavenumbers are with the slab held still, so by the reduced mass the stretch of a bond to one of its atoms is too low, by up to about half where that atom is much the lighter. Reactants and products are each at their lowest found, and apart, from runs that aren't among those timed here. Atoms count as bonded within 1.22 times the sum of their covalent radii plus 0.1 Å, and hollows of different stacking aren't told apart.", "search": "The learned potential PET-MAD began 18 scans and 40 guesses with the bonds half made, and refined the lowest, which it also tried at 24 other places. Another learned potential climbed from 32 copies of the lowest tops. DFT tried 4 of the lowest paths, and a lower one may exist. Moves between sites and conformers are taken to be faster than the step. One calculator jumped between all these structures, which is the likely cause of any warning on its trajectory's energy.", "known_errors": ["Against 15 barriers of small molecules on Ru, Rh, Ir and NiAl, derived from measurements (three are those of functionals that match molecular beams, one of them RPBE), the mean absolute error was 0.41 eV (46% of the mean size) in rev-vdW-DF2, 0.50 (55%) in r²SCAN+rVV10, 0.35 (39%) in optB88-vdW and 0.16 (18%) in RPBE. On average rev-vdW-DF2 put the 7 from the gas 0.56 eV (77%) too low, the 5 splittings on the surface 0.29 eV (31%) too low and the 3 recombinations 0.28 eV (22%) too high. In rev-vdW-DF2, 29 differences between them of over 0.2 eV (0.87 on average) were 58% off, and 86% had the right sign. So rev-vdW-DF2 missed our pass mark (0.2 eV and 25%, with differences under 50% off and 85% right in sign). RPBE met it. Trends between faces are barely tested. No measured case had a halogen, a precursor or a large ligand, or was on Mo or a silicide.", "A random 162 steps were searched again on PET-MAD alone, about three times as hard and from another seed. In rev-vdW-DF2 its top was over 0.1 eV lower (about 14% of a typical barrier) in 24, and that much higher in 11. Only 10 of the lower ones were converged saddles that lead to the products, and those were at most 0.5 eV lower.", "As a test of the program alone, VASP made r²SCAN+rVV10 single points on the same structures for 1099 steps of smaller fragments without spin. Its barriers differed from our DFT code's by a mean 0.004 eV (0.6% of their mean size), and by at most 0.03."], "outcome": "The top is a saddle that was converged on DFT's forces, with a negative curvature along its mode. DFT relaxations from its two sides gave the structures before and after it. Those could stop at 0.05 eV/Å, so either may be a shelf and no true minimum.", "top_above_the_reactants_eV": {"rev-vdW-DF2": 0.54, "r²SCAN+rVV10": 0.62, "optB88-vdW": 0.59, "RPBE": 0.62, "range": "0.08 eV, 14% of their mean size (0.08 eV without RPBE)"}, "reaction_energy_eV": {"rev-vdW-DF2": -1.03, "r²SCAN+rVV10": -1.09, "optB88-vdW": -0.89, "RPBE": -0.99, "range": "0.20 eV, 20% of their mean size (0.20 eV without RPBE)", "signs": "agree"}, "rates": {"about": "By transition-state theory, at kT/h over the highest in free energy of the top and the two sides, with no tunnelling, diffusion or count of equivalent paths. Where two fragments meet, a constant is per site, and is to be multiplied by both coverages. The adsorbate's atoms vibrate harmonically on a rigid slab, with imaginary modes and those under 50 cm⁻¹ raised to that, which understates the entropy of what is loosely bound.", "°C": [200, 300, 400], "forward": {"rev-vdW-DF2_zero_point_change_to_the_top_eV": -0.08, "rev-vdW-DF2_prefactor_over_the_top_at_300_°C_per_s": "6.7e+12", "log10_rate_constant_per_s": {"rev-vdW-DF2": [7.9, 8.8, 9.4], "r²SCAN+rVV10": [7.0, 8.1, 8.8], "optB88-vdW": [7.3, 8.3, 9.1], "RPBE": [7.0, 8.1, 8.8], "range": [0.9, 0.7, 0.6], "range_without_RPBE": [0.9, 0.7, 0.6]}}, "backward": {"rev-vdW-DF2_zero_point_change_to_the_top_eV": 0.0, "rev-vdW-DF2_prefactor_over_the_top_at_300_°C_per_s": "5.8e+12", "log10_rate_constant_per_s": {"rev-vdW-DF2": [-4.0, -1.0, 1.0], "r²SCAN+rVV10": [-5.5, -2.3, 0.0], "optB88-vdW": [-3.0, -0.3, 1.7], "RPBE": [-4.4, -1.4, 0.7], "range": [2.5, 2.0, 1.7], "range_without_RPBE": [2.5, 2.0, 1.7]}}}, "in_rev-vdW-DF2": {"apart": {"CHCHO*": "C to 2 Ru; C to 1 Ru; O to 2 Ru", "C2H2*": "C to 3 Ru (×2)", "O*": "O to 3 Ru"}, "along_the_path": {"before": {"eV_against_the_top_on_the_structures_mesh": -0.55, "parting_C3–O5_Å": 1.37, "bonded": "C to 3 Ru; C to 1 Ru; O to 2 Ru"}, "top": {"eV_against_the_top_on_the_structures_mesh": 0.0, "parting_C3–O5_Å": 1.79, "bonded": "C to 2 Ru; C to 1 Ru; O to 2 Ru"}, "after": {"eV_against_the_top_on_the_structures_mesh": -1.58, "parting_C3–O5_Å": 4.13, "bonded": "C to 3 Ru (×2); O to 3 Ru"}}, "at_the_top": {"bonds_to_the_slab_Å": {"C1–Ru(s)": [2.05, 2.14], "C3–Ru(s)": [2.05], "O5–Ru(s)": [2.01, 2.01]}, "own_bonds_Å": {"C1–H2": 1.1, "C1–C3": 1.44, "C3–H4": 1.1}, "bader_charge_e": -1.05, "bader_charges_e": {"C1": -0.35, "H2": 0.06, "C3": -0.03, "H4": 0.08, "O5": -0.81}, "work_function_eV": {"clean": 5.2, "with_it": 4.98}, "d_band_centre_of_the_bonded_atoms_when_clean_eV": -1.38, "largest_move_of_a_slab_atom_Å": 0.12, "wavenumbers_cm-1": "453i 179 266 324 407 451 512 558 682 843 1021 1051 1105 2975 2996", "structure_Å": "C1 0.00 0.00 1.47; H2 0.28 -0.59 2.35; C3 -0.92 1.11 1.51; H4 -1.05 1.71 2.42; O5 -2.66 0.71 1.37; Ru(s) -0.68 -0.66 -0.35; Ru(s) 1.50 0.69 0.11; Ru(s) -0.70 2.09 -0.27; Ru(s) -3.32 2.11 0.09; Ru(s) -3.31 -0.70 0.09"}}, "run_times": ["a search for a fragment's poses with the learned potential PET-MAD (61 atoms): 273 s on 16 vCPUs (AMD EPYC).", "a search for a step's saddles with the learned potential PET-MAD (61 atoms): 661 s on 16 vCPUs (Intel Xeon).", "rev-vdW-DF2 search for a saddle and its ends in our DFT code, with the learned potential PET-MAD choosing the steps, 2 runs (61 atoms): 286 to 624 s each on 16 vCPUs (AMD EPYC).", "rev-vdW-DF2 relaxation of a slab in our DFT code (56 atoms): 27 s on 16 vCPUs (AMD EPYC).", "rev-vdW-DF2 single point on a slab in our DFT code, with a search for lower electronic states, 3 runs (56 to 61 atoms): 19 to 471 s each on 16 vCPUs (AMD EPYC, Intel Xeon).", "r²SCAN+rVV10 single point on a slab in our DFT code, with a search for lower electronic states, 2 runs (56 to 61 atoms): 134 to 217 s each on 16 vCPUs (AMD EPYC, Intel Xeon).", "optB88-vdW single point on a slab in our DFT code, with a search for lower electronic states, 2 runs (56 to 61 atoms): 44 to 45 s each on 16 vCPUs (AMD EPYC).", "RPBE single point on a slab in our DFT code, with a search for lower electronic states, 2 runs (56 to 61 atoms): 65 to 93 s each on 16 vCPUs (Intel Xeon).", "searches for saddles and their ends with a learned potential, and not DFT (61 atoms): 17 s on one shared H100.", "rev-vdW-DF2 force constants of an adsorbate by finite differences in our DFT code (61 atoms): 1,124 s on 16 vCPUs (Intel Xeon)."]}